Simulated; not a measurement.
{"formula": "C8H15Cl3HgN2", "space_group": "Cc", "property": "effective masses", "method": {"name": "r²SCAN+rVV10 without spin–orbit coupling or phonons, as the bare bands' conductivity masses, averaged over each edge's carriers at 300 K", "program": "The DFT code and BoltzTraP2 26.3.1", "known_error": "We have no test on bands as narrow as its holes', whose masses depend strongly on the functional, and whose real carriers often hop as small polarons, while in our tests the electrons' masses of 12 semiconductors were 8% off HSE06's."}, "notes": ["A carrier's mass is the harmonic mean over directions.", "The distance to the next band is the least at one k-point, among the states within 0.1 eV of the edge.", "Coordinates of k are in the reciprocal axes of the conventional cell.", "The remaining notes are on the crystal's structure and ground state.", "The gap in r²SCAN+rVV10 is typically 20 to 30% too narrow, by our tests."], "values": {"electron_mass_mₑ": 2.7, "electron_masses_by_direction_mₑ": {"at 4° from c": 1.4, "along b": 3.6, "at 4° from the normal to the bc plane": 12}, "electron_density_of_states_mass_mₑ": 2.8, "effective_density_of_conduction_states_at_300_K_per_cm3": 1.2e+20, "conduction_bottom_at": "Γ", "distance_to_the_next_conduction_band_eV": 0.33, "hole_mass_mₑ": 6.1, "hole_masses_by_direction_mₑ": {"at 2° from c": 2.4, "along b": 25, "at 2° from the normal to the bc plane": 27}, "hole_density_of_states_mass_mₑ": 7.1, "effective_density_of_valence_states_at_300_K_per_cm3": 4.7e+20, "valence_top_at": "zone-boundary point k = (1, 0, 0)", "distance_to_the_next_valence_band_eV": 0.13}, "structure": {"cell": {"a": 17.136, "b": 10.493, "c": 7.277, "beta": 104.73}, "sites": [["N", "4a", 0, 0.1477, 0], ["N", "4a", 0.1088, 0.1974, 0.9182], ["H", "4a", 0.0281, 0.3442, 0.9625], ["H", "4a", 0.0127, 0.0553, 0.503], ["H", "4a", 0.0985, 0.3306, 0.585], ["H", "4a", 0.1546, 0.0094, 0.8989], ["H", "4a", 0.1546, 0.4136, 0.3115], ["H", "4a", 0.1709, 0.367, 0.9194], ["H", "4a", 0.1433, 0.179, 0.5883], ["H", "4a", 0.2411, 0.4255, 0.6453], ["H", "4a", 0.2286, 0.2275, 0.923], ["H", "4a", 0.185, 0.2541, 0.295], ["H", "4a", 0.256, 0.3773, 0.313], ["H", "4a", 0.2767, 0.2705, 0.6266], ["H", "4a", 0.389, 0.2625, 0.4692], ["H", "4a", 0.3902, 0.4296, 0.512], ["H", "4a", 0.4331, 0.3229, 0.7016], ["Hg", "4a", 0.3873, 0.0789, 0.0251], ["C", "4a", 0.0434, 0.2445, 0.9613], ["C", "4a", 0.0382, 0.0353, 0.9791], ["C", "4a", 0.1068, 0.0666, 0.9278], ["C", "4a", 0.1539, 0.2764, 0.6432], ["C", "4a", 0.1704, 0.2718, 0.8587], ["C", "4a", 0.2039, 0.346, 0.3621], ["C", "4a", 0.2242, 0.3328, 0.5775], ["C", "4a", 0.4231, 0.3408, 0.5498], ["Cl", "4a", 0.2858, 0.0449, 0.2888], ["Cl", "4a", 0.3932, 0.3107, 0.0518], ["Cl", "4a", 0.4896, 0.0469, 0.7706]], "relaxed_in": "r²SCAN+rVV10", "starting_structure": "a measured one from the Crystallography Open Database"}, "ground_state": {"method": "r²SCAN+rVV10", "program": "dft", "energy_above_hull_meV_per_atom": 156, "magnetic_order": "none"}, "notes_on_the_results": {"notes": ["The valence band comes within 0.02 eV of its top at Γ too.", "The remaining notes are on the crystal's structure and ground state.", "Its volume ends 5% smaller than in the measured structure from which it began. The calculation leaves out thermal and zero-point expansion."]}, "run_times": {"this_property": ["r²SCAN+rVV10 single point with band energies, 5 runs (58 atoms, 24 k-points): from 31 s (bands at 27 k-points) to 3.2 min (bands at 320 k-points) on 16 vCPUs (Intel Xeon), summing to 11 min.", "BoltzTraP2, band interpolation and Boltzmann transport (58 atoms, 8 bands, 383 irreducible k-points): 4 s on 4 vCPUs (AMD EPYC).", "Together these used 2.9 vCPU-hours."]}}